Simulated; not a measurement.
{"formula": "Zr3NbAl12", "space_group": "P4mm", "property": "optical response and colour of a metal", "method": {"name": "r²SCAN", "program": "dft", "known_error": "In our tests on 21 metals, its reflectance near 633 nm missed the measured one by 4 percentage points in the median, but by 19 to 28 in copper, TiN and AuAl₂, and in an earlier test by 38 in VN."}, "notes": ["The spectrum is that of independent particles, without local fields or spin–orbit coupling. The free electrons' damping isn't calculated, but taken as 0.1 eV. The transitions between bands are smeared by 0.1 eV, and their lifetimes, which would smooth peaks and dips, are left out.", "A reflectance is a flat surface's at normal incidence, and the colour is that of its mirror reflection in daylight. They and ε are means over polarisations. The film is free-standing and has that mean ε, and the sunlight is AM1.5G. The sphere is far smaller than the wavelength, and a value for a range is a mean over photon energy.", "The lowest plasmon is taken as the first energy at which ε₁ rises through zero with an ε₂ under 2, or under 5 if that zero is sharp. The strongest peak of energy loss can lie far higher. Over 8 eV ε₁ often grazes zero, so the plasmon can be many eV wide, and another zero could have counted. Its energy hasn't been tested against measurement."], "values": {"unscreened_plasma_energy_of_free_electrons_eV": 3.84, "least_unscreened_plasma_energy_over_polarisations_eV": 2.75, "polarisation_of_plasmon_and_onset": "across c", "lowest_plasmon_eV": 16.67, "interband_onset_eV": null, "reflectance_percent": {"450 nm": 54, "550 nm": 55, "633 nm": 57, "650 nm": 56}, "permittivity_at_633_nm": {"ε1": 4.9, "ε2": 29}, "interband_ε2": {"0.5 eV": 27, "0.75 eV": 23, "1 eV": 29, "1.25 eV": 27, "1.5 eV": 28, "2 eV": 28, "3 eV": 18, "5 eV": 14}, "colour_CIELAB": {"L*": 79, "a*": 0, "b*": 2, "C*": 2}, "sunlight_absorbed_by_an_opaque_piece_percent": 44, "daylight_through_a_10_nm_film_percent": 18, "width_of_hyperbolic_range_eV": 0.0, "absorption_of_a_small_sphere_in_water_um2_per_um3": {"400 to 700 nm": 11, "700 to 1350 nm": 4.3}, "mean_interband_ε2_from_800_to_2500_nm": 26}, "structure": {"cell": {"a": 3.97, "c": 17.096}, "sites": [["Zr", "1a", 0, 0, 0], ["Zr", "1a", 0, 0, 0.2419], ["Zr", "1b", 0.5, 0.5, 0.5062], ["Nb", "1b", 0.5, 0.5, 0.7421], ["Al", "1a", 0, 0, 0.5009], ["Al", "1a", 0, 0, 0.7491], ["Al", "1b", 0.5, 0.5, 0.2483], ["Al", "1b", 0.5, 0.5, 0.9975], ["Al", "2c", 0.5, 0, 0.1215], ["Al", "2c", 0.5, 0, 0.3745], ["Al", "2c", 0.5, 0, 0.6264], ["Al", "2c", 0.5, 0, 0.8694]], "relaxed_in": "r²SCAN", "starting_structure": "a calculated one from the Materials Project"}, "ground_state": {"method": "r²SCAN", "program": "dft", "energy_above_hull_meV_per_atom": 26, "magnetic_order": "none"}, "notes_on_the_results": {"notes": ["The free electrons' plasma energy is 3.84 eV (4.3 across c and 2.8 along c). The plasmon is given for light polarised across c, where the crystal conducts best. That polarisation's ε₁ first rises through zero at 0.89 eV, but with an ε₂ of 23 that is too damped to count as a plasmon. The lowest zero that is sharp, or has little loss, is the plasmon at 16.67 eV.", "Up to 8 eV, the mean ε₂ of the transitions between bands has a local peak of 29 at 1.9 eV. For light polarised across c, the ε₂ of the transitions between bands is already over 1 at 0.3 eV, the lowest energy that is looked at, so no onset is given. A clear window, in which it stays under 1 just above the plasmon, is looked for only where the plasmon lies under 5 eV.", "At 633 nm, depending on the polarisation, it reflects 53% across c and 63% along c, a contrast of 10 points.", "The absorption of a small sphere of it in water has no strong, clear peak between 0.5 and 5 eV, but rises to 37 μm² per μm³ by 5 eV. The sphere's plasmon needs ε₁ near −3.5 and a small ε₂.", "From 2.01 eV to 3.37 eV, ε₁ is negative for one polarisation and positive for another, and that is the widest of several such stretches. But to count as hyperbolic it has to be larger in size than ε₂ in both, and no such range is 0.05 eV wide. Within that stretch it comes nearest at 2.44 eV, where ε is 5.6 + 21i across c and −6.4 + 23i along c."]}, "run_times": {"this_property": ["r²SCAN single point with independent-particle optics (16 atoms, 256 k-points, 128-point k-mesh for the optics, 144 bands, k·p interpolation between the k-points): 1.9 min on 4 vCPUs (AMD EPYC)."]}}